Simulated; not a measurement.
{"formula": "LaY15O24", "space_group": "C2", "property": "electric field gradients and quadrupole couplings", "method": {"name": "r²SCAN", "program": "dft", "known_error": "In our tests on 74 crystals, 83 quadrupole couplings of various elements lay typically 10% from the measured ones, and within 25% four times in five, though small ones can be far off."}, "notes": ["The gradients are for atoms at rest. Vzz is the tensor's principal value of largest size. A coupling is the size of eQVzz/h, for the isotope's tabulated quadrupole moment Q (Stone, IAEA, INDC(NDS)-0833, 2021). A site's number counts its element's sites in the structure's order.", "The remaining notes are on the crystal's structure and ground state.", "The gap in r²SCAN is typically 20 to 30% too narrow, by our tests."], "caution": "Some of these results are doubtful; see the notes after them.", "structure": {"cell": {"a": 15.03, "b": 10.663, "c": 10.654, "beta": 134.82}, "sites": [["La", "2a", 0, 0.0006, 0], ["Y", "2a", 0, 0.5058, 0], ["Y", "2b", 0, 0.4396, 0.5], ["Y", "2b", 0, 0.9404, 0.5], ["Y", "4c", 0.0324, 0.7202, 0.2847], ["Y", "4c", 0.0342, 0.2244, 0.7833], ["Y", "4c", 0.2473, 0.2197, 0.745], ["Y", "4c", 0.2476, 0.4712, 0.5282], ["Y", "4c", 0.2491, 0.4733, 0.033], ["Y", "4c", 0.2486, 0.7244, 0.7482], ["O", "4c", 0.1087, 0.0923, 0.7068], ["O", "4c", 0.1094, 0.3534, 0.0115], ["O", "4c", 0.1092, 0.5925, 0.5117], ["O", "4c", 0.1159, 0.8459, 0.2209], ["O", "4c", 0.117, 0.3217, 0.4773], ["O", "4c", 0.1201, 0.6255, 0.981], ["O", "4c", 0.1195, 0.8224, 0.7605], ["O", "4c", 0.1243, 0.1264, 0.2712], ["O", "4c", 0.1506, 0.5792, 0.2806], ["O", "4c", 0.151, 0.8633, 0.5222], ["O", "4c", 0.1537, 0.3634, 0.7831], ["O", "4c", 0.158, 0.0887, 0.0239]], "relaxed_in": "r²SCAN", "starting_structure": "a guess, made by putting other elements into another crystal's structure, and relaxing or resizing it with learned potentials"}, "values": {"sites": {"La": {"Vzz_1e21_V_per_m2": -15.4, "asymmetry": 0.6, "Vzz_axis": "at 45° to its shortest bond (to O)", "isotope": "139La", "quadrupole_coupling_size_MHz": 76.6, "highest_NQR_line_MHz": 15.8}, "Y1": {"Vzz_1e21_V_per_m2": -6.06, "asymmetry": 0.35}, "Y2": {"Vzz_1e21_V_per_m2": -7.6, "asymmetry": 0.67}, "Y3": {"Vzz_1e21_V_per_m2": -6.27, "asymmetry": 0.34}, "Y4": {"Vzz_1e21_V_per_m2": -5.71, "asymmetry": 0.4}, "Y5": {"Vzz_1e21_V_per_m2": -5.72, "asymmetry": 0.72}, "Y6": {"Vzz_1e21_V_per_m2": 12.6, "asymmetry": 0.19}, "Y7": {"Vzz_1e21_V_per_m2": -7.13, "asymmetry": 0.5}, "Y8": {"Vzz_1e21_V_per_m2": -7.01, "asymmetry": 0.41}, "Y9": {"Vzz_1e21_V_per_m2": 11.7, "asymmetry": 0.16}, "O1": {"Vzz_1e21_V_per_m2": 1.37, "asymmetry": 0.58, "isotope": "17O", "quadrupole_coupling_size_MHz": 0.845, "highest_NQR_line_MHz": 0.24}, "O2": {"Vzz_1e21_V_per_m2": 1.49, "asymmetry": 0.44, "isotope": "17O", "quadrupole_coupling_size_MHz": 0.922, "highest_NQR_line_MHz": 0.267}, "O3": {"Vzz_1e21_V_per_m2": 1.42, "asymmetry": 0.39, "isotope": "17O", "quadrupole_coupling_size_MHz": 0.879, "highest_NQR_line_MHz": 0.257}, "O4": {"Vzz_1e21_V_per_m2": -1.43, "asymmetry": 0.91, "isotope": "17O", "quadrupole_coupling_size_MHz": 0.884, "highest_NQR_line_MHz": 0.237}, "O5": {"Vzz_1e21_V_per_m2": 1.67, "asymmetry": 0.45, "isotope": "17O", "quadrupole_coupling_size_MHz": 1.03, "highest_NQR_line_MHz": 0.299}, "O6": {"Vzz_1e21_V_per_m2": 1.52, "asymmetry": 0.5, "isotope": "17O", "quadrupole_coupling_size_MHz": 0.943, "highest_NQR_line_MHz": 0.271}, "O7": {"Vzz_1e21_V_per_m2": 1.54, "asymmetry": 0.51, "isotope": "17O", "quadrupole_coupling_size_MHz": 0.951, "highest_NQR_line_MHz": 0.273}, "O8": {"Vzz_1e21_V_per_m2": 1.71, "asymmetry": 0.82, "isotope": "17O", "quadrupole_coupling_size_MHz": 1.06, "highest_NQR_line_MHz": 0.288}, "O9": {"Vzz_1e21_V_per_m2": 1.31, "asymmetry": 0.46, "isotope": "17O", "quadrupole_coupling_size_MHz": 0.812, "highest_NQR_line_MHz": 0.235}, "O10": {"Vzz_1e21_V_per_m2": -1.19, "asymmetry": 1.0, "isotope": "17O", "quadrupole_coupling_size_MHz": 0.737, "highest_NQR_line_MHz": 0.195}, "O11": {"Vzz_1e21_V_per_m2": 1.44, "asymmetry": 0.51, "isotope": "17O", "quadrupole_coupling_size_MHz": 0.889, "highest_NQR_line_MHz": 0.255}, "O12": {"Vzz_1e21_V_per_m2": 1.09, "asymmetry": 0.51, "isotope": "17O", "quadrupole_coupling_size_MHz": 0.673, "highest_NQR_line_MHz": 0.193}}}, "ground_state": {"method": "r²SCAN", "program": "dft", "energy_above_hull_meV_per_atom": 7, "magnetic_order": "none"}, "notes_on_the_results": {"notes": ["Where the asymmetry is near 1, Vzz's sign and axis say little."]}, "run_times": {"this_property": ["r²SCAN single point with electric field gradients (40 atoms, 4×4×4 k-mesh): 24 s on 16 vCPUs (AMD EPYC)."]}}